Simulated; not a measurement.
{"material": "amorphous SiO₂/largely crystalline HfO₂ with an oxide layer of 75% Zr and 25% Na", "family": "dipole layers between amorphous silica and largely crystalline hafnia", "design": {"dopant": "Zr", "codopant": "Na", "share": 25}, "added_cations_1e14_per_cm2": {"Na": 1.81, "Zr": 5.44}, "method": "Learned potentials made this structure. NEP89 quenched the two films, and PET-MAD relaxed them, and then, with every mass set to 25 u, melted the middle of the stack at 5000 K, held it at 3200 K for 4.5 ps, cooled it to 1400 K in 9 ps and then to 100 K, and relaxed it. r²SCAN at 500 eV (PAW, Γ point, dipole correction) then relaxed it for up to 12 steps, towards 0.12 eV/Å. Atoms tagged 0 stayed where the potentials put them, and those tagged 2 moved as one body. The undoped stacks' and crystalline oxides' values were calculated beforehand in the DFT code, with the same PAW files. A threshold shift is the vacuum step of a blank, which is the same stack with a layer of HfO₂, less this stack's.", "check_against_measurements": "This method missed its check: for six elements, differences between mean shifts were 0.32 V off, where 0.25 was allowed and predicting no change gives 0.44. That supports a large change's direction, and not its size. The other quantities are unchecked. No measured shift was compared for Na. No measured shift was compared for Zr.", "limits": "There is no silicon channel, gate metal or fixed charge, and the layer was put at the interface by hand. The potentials have no explicit long-range electrostatics. PET-MAD's energies favour large dipoles more than r²SCAN's do, so it probably exaggerates differences between layers. The slab's free faces can set its gap. The melt's height is fixed by an assumed volume for each oxide, which the added thickness mostly repeats.", "note": "This is one small glass. Its step scatters from glass to glass by 0.6 to 1.2 V, depending on the layer, so only the mean of many is a prediction. A state's shares are as the DFT code divides it among the atoms, and another division would give other shares.", "zero_of_the_shifts": "The blank only adds HfO₂ to HfO₂, which should shift nothing, yet its vacuum step lies 0.26 ± 0.05 V from that of the stack with no layer, for an unknown cause. So the zero of these shifts is unsure by about that much, and those from the blank were mostly more negative than the measured ones.", "threshold_shift_of_all_cells_V": {"mean": -0.462, "standard_error": 0.076, "cells": 128, "mean_from_the_stack_with_no_layer": -0.198}, "r2SCAN": {"vacuum_step_hafnia_less_silica_eV": -1.85, "slab_gap_eV": 4.362, "highest_filled_state_shares": {"Si": 0.0, "O": 0.94, "Hf": 0.05, "Zr": 0.01, "Na": 0.0}, "lowest_empty_state_shares": {"Si": 0.0, "O": 0.41, "Hf": 0.57, "Zr": 0.02, "Na": 0.0}, "threshold_shift_V": 0.377, "largest_force_left_eV_per_angstrom": 0.098, "dopants": {"Na": {"effective_coordination_number": 4.16, "oxygen_bond_angstrom": 2.391, "share_of_its_oxygens_on_Si": 0.44, "share_of_its_oxygens_on_Hf": 0.44}, "Zr": {"effective_coordination_number": 4.84, "oxygen_bond_angstrom": 2.052, "share_of_its_oxygens_on_Si": 0.42, "share_of_its_oxygens_on_Hf": 0.46}}, "Si_O_Si_bridges": 43, "oxygens_on_one_Si": 10, "O_O_bonds": 0}, "structure_from_the_learned_potentials": {"cell_angstrom": [10.5, 10.5, 29.0], "elements": "Si Si O O O O O Si O O Si O O O Si O O O Si O O Si Si O O O O Si O O O O Si O Si O Si O Si O O O O O Si O Si Si Si O O Si Si O O O O O O Si O O O O O Si O Si Si O Si O O O O Hf O Hf Hf Hf O O O O O O Hf Hf Hf O O O Hf Hf Hf O O O O O Hf O O O O Hf Hf O O Hf O Hf O O O Hf Hf O O O Hf Hf O O Hf O Hf Hf O Hf O Hf O O O O O O O O O O O O O Zr Zr O Zr Na O O O O O Zr O Zr Zr Na O O O O O", "tags": "000111010100000011001001000110110001111011011111100000000101101100010110222122122112112112122112112122221111222212121212121111222122111111112222111111111111111111111", "positions_angstrom": [[7.484, 8.54, 6.238], [7.099, 0.85, 6.226], [1.597, 6.34, 5.896], [5.564, 10.383, 11.891], [5.351, 4.954, 12.184], [0.852, 7.719, 12.155], [4.735, 9.194, 8.904], [2.247, 7.571, 11.263], [6.748, 2.186, 5.36], [9.531, 0.779, 11.039], [2.865, 2.581, 6.363], [6.34, 3.605, 7.47], [8.898, 7.745, 6.284], [1.711, 3.65, 5.926], [1.023, 4.974, 6.537], [5.766, 0.5, 7.126], [3.435, 7.527, 12.342], [7.945, 5.002, 12.164], [5.43, 6.338, 6.001], [4.28, 2.982, 5.723], [5.909, 2.54, 11.19], [6.027, 9.98, 8.376], [9.657, 0.68, 8.056], [9.756, 3.182, 11.413], [5.428, 6.012, 7.616], [2.886, 7.628, 7.852], [1.308, 4.886, 8.139], [6.646, 5.638, 12.941], [1.856, 6.348, 10.237], [9.919, 5.189, 6.345], [6.941, 0.194, 9.572], [10.372, 5.261, 12.841], [6.574, 5.019, 8.253], [10.076, 2.051, 8.851], [5.82, 3.424, 5.93], [1.537, 2.301, 10.354], [4.899, 1.298, 11.547], [3.663, 0.763, 15.378], [0.561, 6.614, 13.367], [6.456, 7.503, 5.572], [3.87, 1.23, 10.268], [9.92, 5.393, 10.22], [7.07, 8.876, 7.786], [1.933, 6.134, 14.023], [5.324, 4.026, 10.849], [6.333, 4.77, 9.807], [9.446, 4.744, 11.629], [4.66, 1.668, 14.49], [8.382, 10.248, 10.283], [3.097, 2.569, 7.962], [2.08, 8.963, 5.766], [1.762, 10.338, 6.597], [2.645, 7.499, 6.248], [8.332, 1.097, 7.246], [2.472, 10.2, 8.04], [7.482, 9.965, 5.426], [10.321, 6.966, 8.296], [2.49, 8.81, 10.241], [4.007, 6.961, 5.558], [0.64, 5.908, 9.257], [6.092, 0.858, 14.767], [2.395, 1.121, 5.842], [9.357, 9.912, 9.011], [3.824, 3.808, 10.207], [0.201, 0.15, 6.926], [9.241, 6.435, 7.175], [7.943, 5.784, 7.866], [10.402, 2.077, 10.442], [3.154, 8.936, 8.774], [9.565, 9.506, 16.44], [3.02, 2.486, 9.624], [5.884, 4.93, 5.274], [5.63, 4.21, 21.71], [5.632, 7.711, 21.703], [8.157, 0.717, 21.904], [0.281, 7.601, 19.629], [8.154, 7.715, 21.901], [4.373, 0.711, 23.287], [5.487, 0.843, 19.528], [9.623, 4.213, 23.299], [2.903, 7.708, 21.894], [6.724, 5.853, 20.097], [4.268, 6.139, 19.24], [0.382, 0.724, 21.706], [10.124, 7.421, 14.407], [3.961, 4.029, 17.818], [4.374, 4.209, 23.293], [8.035, 2.499, 18.187], [2.793, 9.586, 18.599], [5.663, 2.463, 23.667], [8.838, 0.633, 18.278], [0.379, 4.211, 21.716], [9.623, 7.714, 23.288], [8.097, 5.906, 18.6], [0.143, 4.161, 19.596], [3.224, 2.457, 23.722], [1.478, 9.431, 20.136], [9.515, 2.467, 19.748], [0.415, 9.466, 23.65], [4.21, 9.494, 20.012], [1.791, 9.462, 22.183], [0.381, 7.71, 21.705], [2.907, 0.714, 21.897], [3.224, 9.459, 23.708], [1.569, 5.855, 19.831], [10.462, 0.642, 19.624], [5.306, 4.286, 19.541], [6.648, 7.234, 12.805], [8.473, 5.969, 23.721], [9.626, 0.715, 23.29], [5.634, 0.721, 21.708], [1.787, 2.461, 22.196], [2.212, 8.563, 15.405], [5.663, 9.462, 23.655], [1.42, 0.69, 18.205], [7.039, 5.963, 22.192], [2.747, 2.372, 18.483], [8.155, 4.214, 21.913], [6.351, 1.43, 17.816], [3.225, 5.964, 23.718], [5.383, 7.852, 19.479], [7.042, 9.466, 22.191], [1.53, 2.481, 20.097], [9.474, 7.392, 17.931], [8.255, 9.13, 18.148], [6.777, 2.607, 20.01], [4.372, 7.708, 23.282], [1.787, 5.958, 22.195], [8.476, 9.464, 23.719], [2.546, 5.722, 17.83], [0.414, 5.966, 23.667], [7.039, 2.465, 22.198], [4.217, 2.525, 19.868], [6.94, 9.679, 16.651], [9.552, 9.256, 19.752], [4.395, 8.596, 17.658], [1.452, 3.914, 17.988], [6.595, 4.467, 17.84], [1.702, 7.895, 18.104], [3.952, 0.701, 18.045], [8.475, 2.464, 23.726], [5.663, 5.962, 23.659], [0.415, 2.461, 23.67], [2.904, 4.21, 21.91], [4.179, 1.764, 12.945], [3.446, 7.389, 14.418], [6.698, 9.206, 12.991], [9.202, 4.309, 18.042], [0.432, 7.916, 16.183], [10.028, 9.519, 12.646], [6.909, 7.509, 18.143], [6.498, 5.302, 14.551], [8.267, 10.086, 13.901], [6.775, 9.575, 19.788], [9.514, 5.936, 20.028], [8.142, 0.452, 15.653], [0.996, 6.021, 16.608], [4.976, 9.949, 16.178], [5.365, 4.676, 16.085], [10.297, 4.131, 15.985], [4.736, 3.151, 15.122], [3.921, 6.074, 16.087], [8.072, 9.159, 11.394], [5.099, 8.72, 14.582], [8.569, 2.326, 16.178]]}, "structure_after_r2SCAN": {"cell_angstrom": [10.5, 10.5, 29.0], "elements": "Si Si O O O O O Si O O Si O O O Si O O O Si O O Si Si O O O O Si O O O O Si O Si O Si O Si O O O O O Si O Si Si Si O O Si Si O O O O O O Si O O O O O Si O Si Si O Si O O O O Hf O Hf Hf Hf O O O O O O Hf Hf Hf O O O Hf Hf Hf O O O O O Hf O O O O Hf Hf O O Hf O Hf O O O Hf Hf O O O Hf Hf O O Hf O Hf Hf O Hf O Hf O O O O O O O O O O O O O Zr Zr O Zr Na O O O O O Zr O Zr Zr Na O O O O O", "tags": "000111010100000011001001000110110001111011011111100000000101101100010110222122122112112112122112112122221111222212121212121111222122111111112222111111111111111111111", "positions_angstrom": [[7.484, 8.54, 6.238], [7.099, 0.85, 6.226], [1.597, 6.34, 5.896], [5.557, 10.328, 11.848], [5.354, 4.83, 12.184], [0.884, 7.713, 12.116], [4.735, 9.194, 8.904], [2.263, 7.554, 11.213], [6.748, 2.186, 5.36], [9.535, 0.736, 11.024], [2.865, 2.581, 6.363], [6.34, 3.605, 7.47], [8.898, 7.745, 6.284], [1.711, 3.65, 5.926], [1.023, 4.974, 6.537], [5.766, 0.5, 7.126], [3.497, 7.485, 12.235], [7.954, 4.843, 12.09], [5.43, 6.338, 6.001], [4.28, 2.982, 5.723], [5.957, 2.472, 11.108], [6.027, 9.98, 8.376], [9.657, 0.68, 8.056], [9.871, 3.133, 11.436], [5.428, 6.012, 7.616], [2.886, 7.628, 7.852], [1.308, 4.886, 8.139], [6.682, 5.506, 12.875], [1.864, 6.328, 10.213], [9.919, 5.189, 6.345], [6.954, 0.179, 9.572], [10.338, 5.276, 12.83], [6.574, 5.019, 8.253], [10.076, 2.051, 8.851], [5.82, 3.424, 5.93], [1.573, 2.194, 10.335], [4.928, 1.246, 11.468], [3.612, 0.743, 15.204], [0.588, 6.609, 13.318], [6.456, 7.503, 5.572], [3.917, 1.164, 10.181], [9.938, 5.337, 10.199], [7.07, 8.876, 7.786], [1.969, 6.107, 13.932], [5.337, 3.954, 10.818], [6.317, 4.763, 9.802], [9.481, 4.681, 11.604], [4.581, 1.738, 14.376], [8.399, 10.209, 10.25], [3.097, 2.569, 7.962], [2.08, 8.963, 5.766], [1.762, 10.338, 6.597], [2.645, 7.499, 6.248], [8.332, 1.097, 7.246], [2.472, 10.2, 8.04], [7.482, 9.965, 5.426], [10.321, 6.966, 8.296], [2.471, 8.816, 10.226], [4.007, 6.961, 5.558], [0.639, 5.899, 9.244], [6.046, 1.035, 14.719], [2.395, 1.121, 5.842], [9.373, 9.894, 8.985], [3.829, 3.74, 10.212], [0.201, 0.15, 6.926], [9.241, 6.435, 7.175], [7.943, 5.784, 7.866], [10.44, 2.016, 10.435], [3.154, 8.936, 8.774], [9.559, 9.638, 16.242], [3.04, 2.424, 9.602], [5.884, 4.93, 5.274], [5.711, 4.356, 21.534], [5.714, 7.857, 21.528], [8.239, 0.863, 21.728], [0.353, 7.746, 19.461], [8.236, 7.861, 21.725], [4.455, 0.856, 23.111], [5.605, 0.991, 19.34], [9.704, 4.359, 23.123], [2.985, 7.853, 21.718], [6.818, 5.985, 19.927], [4.361, 6.265, 19.086], [0.464, 0.869, 21.53], [10.155, 7.448, 14.341], [4.058, 4.145, 17.694], [4.456, 4.354, 23.117], [8.148, 2.656, 18.008], [2.881, 9.731, 18.46], [5.745, 2.608, 23.491], [8.916, 0.778, 18.129], [0.46, 4.357, 21.54], [9.705, 7.86, 23.112], [8.184, 6.047, 18.423], [0.236, 4.308, 19.414], [3.305, 2.602, 23.546], [1.549, 9.581, 19.97], [9.614, 2.624, 19.573], [0.496, 9.611, 23.474], [4.291, 9.623, 19.855], [1.873, 9.607, 22.007], [0.463, 7.855, 21.53], [2.989, 0.86, 21.721], [3.306, 9.604, 23.532], [1.652, 6.008, 19.66], [10.539, 0.788, 19.453], [5.406, 4.411, 19.393], [6.677, 7.095, 12.714], [8.555, 6.114, 23.545], [9.708, 0.86, 23.115], [5.716, 0.867, 21.532], [1.869, 2.607, 22.02], [2.257, 8.606, 15.197], [5.744, 9.608, 23.479], [1.51, 0.83, 18.046], [7.121, 6.109, 22.017], [2.845, 2.498, 18.332], [8.236, 4.36, 21.737], [6.44, 1.659, 17.645], [3.306, 6.109, 23.543], [5.464, 7.983, 19.305], [7.123, 9.611, 22.015], [1.618, 2.624, 19.928], [9.553, 7.54, 17.761], [8.331, 9.28, 17.97], [6.876, 2.747, 19.856], [4.454, 7.854, 23.107], [1.868, 6.104, 22.019], [8.558, 9.61, 23.543], [2.632, 5.86, 17.673], [0.495, 6.111, 23.491], [7.121, 2.61, 22.022], [4.307, 2.64, 19.712], [6.932, 9.852, 16.558], [9.631, 9.395, 19.574], [4.433, 8.674, 17.508], [1.559, 4.04, 17.821], [6.688, 4.589, 17.69], [1.765, 8.065, 17.938], [4.063, 0.819, 17.868], [8.557, 2.609, 23.551], [5.744, 6.108, 23.483], [0.497, 2.606, 23.494], [2.985, 4.356, 21.734], [4.16, 1.778, 12.814], [3.491, 7.388, 14.284], [6.709, 9.074, 12.84], [9.309, 4.462, 17.856], [0.478, 8.066, 16.064], [10.014, 9.457, 12.648], [6.994, 7.652, 17.988], [6.595, 5.185, 14.481], [8.161, 10.078, 13.789], [6.855, 9.73, 19.614], [9.594, 6.08, 19.852], [8.078, 0.606, 15.468], [1.07, 6.165, 16.5], [4.984, 9.987, 15.997], [5.384, 4.66, 15.979], [10.425, 4.222, 15.813], [4.534, 3.224, 15.008], [4.009, 6.136, 15.949], [8.11, 9.059, 11.303], [5.157, 8.724, 14.441], [8.646, 2.442, 16.003]]}, "run_times": ["melt and quench of 2 cells with the learned potential PET-MAD, 64 runs (165 atoms): 2,110 to 6,546 s each on 4 vCPUs (AMD EPYC, Intel Xeon).", "r²SCAN relaxation, 128 runs (165 atoms): 109 to 1,124 s each on 16 vCPUs (AMD EPYC, Intel Xeon).", "HSE06 single point, 4 runs (165 atoms): 453 to 757 s each on 16 vCPUs (AMD EPYC)."]}